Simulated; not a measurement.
{"material": "amorphous SiO₂/largely crystalline HfO₂ with an oxide layer of 50% Nb and 50% Zr, at 10.9×10¹⁴ cations/cm²", "family": "thinner and thicker dipole layers between amorphous silica and largely crystalline hafnia", "design": {"dopant": "Zr", "codopant": "Nb", "share": 50, "cations": 12}, "added_cations_1e14_per_cm2": {"Nb": 5.44, "Zr": 5.44}, "method": "Learned potentials made this structure. NEP89 quenched the two films, and PET-MAD relaxed them, and then, with every mass set to 25 u, melted the middle of the stack at 5000 K, held it at 3200 K for 4.5 ps, cooled it to 1400 K in 9 ps and then to 100 K, and relaxed it. r²SCAN at 500 eV (PAW, Γ point, dipole correction) then relaxed it for up to 12 steps, towards 0.12 eV/Å. Atoms tagged 0 stayed where the potentials put them, and those tagged 2 moved as one body. The undoped stacks' and crystalline oxides' values were calculated beforehand in the DFT code, with the same PAW files. A threshold shift is the vacuum step of a blank, which is the same stack with a layer of HfO₂, less this stack's. The blank's layer has as many cations as this one. What HSE06 adds to the blank is taken from a blank with eight. No cell was tested for whether bonds still join the silica to the hafnia.", "check_against_measurements": "At this dose the method failed its check. With La, Al and Y, mean shifts from the blank were 0.37 V off, where predicting no shift gives 0.29, though the three came out in the measured order. From the stack with no layer, which wasn't the check's zero, they were 0.20 V off. The measured values were interpolated or scaled from other doses, and the other elements and quantities are unchecked at this one. No measured shift was compared for Nb. No measured shift was compared for Zr.", "limits": "There is no silicon channel, gate metal or fixed charge, and the layer was put at the interface by hand. The potentials have no explicit long-range electrostatics. PET-MAD's energies favour large dipoles more than r²SCAN's do, so it probably exaggerates differences between layers. The slab's free faces can set its gap. The melt's height is fixed by an assumed volume for each oxide, which the added thickness mostly repeats.", "note": "This is one small glass. Its step scatters from glass to glass by 0.6 to 1.2 V, depending on the layer, so only the mean of many is a prediction. A state's shares are as the DFT code divides it among the atoms, and another division would give other shares.", "zero_of_the_shifts": "The blank only adds HfO₂ to HfO₂, which should shift nothing, yet its vacuum step lies 0.41 ± 0.05 V from that of the stack with no layer, for an unknown cause. So the zero of these shifts is unsure by about that much, and those from the blank were mostly more negative than the measured ones. This layer's mean shift is negative from the blank and positive from the stack with no layer, so the calculation doesn't show which way it moves a threshold.", "threshold_shift_of_all_cells_V": {"mean": -0.252, "standard_error": 0.07, "cells": 127, "mean_from_the_stack_with_no_layer": 0.148}, "r2SCAN": {"vacuum_step_hafnia_less_silica_eV": -2.122, "slab_gap_eV": 3.436, "highest_filled_state_shares": {"Si": 0.01, "O": 0.96, "Hf": 0.0, "Nb": 0.01, "Zr": 0.02}, "lowest_empty_state_shares": {"Si": 0.0, "O": 0.32, "Hf": 0.07, "Nb": 0.61, "Zr": 0.01}, "threshold_shift_V": 0.007, "largest_force_left_eV_per_angstrom": 0.104, "dopants": {"Nb": {"effective_coordination_number": 4.8, "oxygen_bond_angstrom": 1.921, "share_of_its_oxygens_on_Si": 0.19, "share_of_its_oxygens_on_Hf": 0.41}, "Zr": {"effective_coordination_number": 5.07, "oxygen_bond_angstrom": 2.069, "share_of_its_oxygens_on_Si": 0.29, "share_of_its_oxygens_on_Hf": 0.39}}, "Si_O_Si_bridges": 41, "oxygens_on_one_Si": 14, "O_O_bonds": 0}, "structure_from_the_learned_potentials": {"cell_angstrom": [10.5, 10.5, 31.0], "elements": "Si O Si O Si O Si Si O O O Si O Si O O O Si O O O O Si O Si O O O O Si O O O O O O Si Si Si Si Si O O O O O Si O O O O O O O O O Si O O O Si Si O O O Si O Si O O Si Si O O Hf Hf O O Hf O Hf O O O O Hf Hf O Hf O Hf O O Hf O O O O O Hf O Hf O O O O Hf O O O O Hf O O Hf O O Hf Hf O O Hf O Hf Hf O Hf O O O Hf O O O Hf O O O O O O Hf Hf O Nb O Nb O O Nb O O O Zr Nb O O O O Zr O O O Nb O O O O O O O O Zr O O O O Zr Zr O Nb O Zr", "tags": "010100001111110111111101100110010010111010000111100000100001010011010010121221122121122112221112211121211111221211112211122212121221221222121222111111111111111111111111111111111111111", "positions_angstrom": [[3.743, 9.258, 7.361], [4.49, 4.941, 13.881], [0.996, 9.025, 6.52], [3.981, 1.13, 10.685], [5.669, 6.847, 7.527], [3.729, 0.395, 7.575], [1.188, 6.043, 6.2], [9.689, 3.949, 5.969], [4.754, 0.284, 13.017], [2.044, 5.565, 14.477], [5.705, 9.084, 15.57], [7.516, 1.012, 10.224], [1.804, 8.149, 10.803], [1.09, 3.528, 10.812], [6.398, 7.084, 8.952], [4.183, 1.321, 21.948], [0.664, 9.976, 16.682], [5.77, 7.484, 15.594], [0.326, 4.711, 10.016], [8.976, 0.307, 10.43], [6.286, 7.065, 17.066], [1.061, 3.882, 12.381], [3.985, 4.706, 6.322], [7.392, 9.635, 13.742], [4.887, 10.498, 11.435], [5.349, 4.508, 5.396], [6.988, 3.467, 7.229], [7.452, 2.433, 11.002], [1.203, 10.494, 9.965], [10.188, 5.199, 8.634], [9.614, 4.097, 7.596], [7.126, 4.906, 10.136], [8.946, 6.193, 8.919], [3.477, 3.138, 6.56], [3.384, 6.941, 12.652], [4.702, 2.614, 8.642], [4.722, 3.677, 14.825], [2.943, 8.339, 11.977], [4.074, 2.666, 10.155], [4.295, 1.884, 7.257], [6.665, 3.84, 11.241], [2.595, 9.152, 6.212], [4.532, 5.652, 7.572], [8.241, 4.316, 5.263], [0.747, 9.041, 8.13], [2.595, 3.319, 10.22], [3.466, 6.164, 14.066], [7.868, 7.307, 11.19], [9.303, 6.018, 13.666], [8.18, 1.117, 6.225], [0.695, 7.567, 5.853], [9.844, 1.242, 8.235], [0.072, 10.287, 6.031], [0.232, 5.026, 5.383], [0.198, 2.226, 10.546], [2.716, 5.594, 5.796], [6.854, 4.629, 6.078], [5.634, 1.477, 6.445], [7.288, 1.22, 8.636], [6.973, 4.52, 12.661], [9.772, 1.103, 6.583], [6.896, 10.142, 15.217], [5.046, 8.304, 7.024], [3.22, 8.6, 8.754], [5.074, 3.527, 11.079], [7.608, 6.423, 9.843], [6.85, 6.189, 6.588], [1.758, 9.042, 9.427], [0.929, 5.877, 7.811], [10.278, 2.436, 5.785], [10.348, 0.886, 9.75], [7.044, 1.832, 7.14], [1.194, 6.029, 20.621], [3.01, 3.022, 23.724], [6.298, 2.533, 17.023], [1.762, 6.513, 25.31], [5.865, 4.768, 25.734], [3.913, 4.819, 22.099], [2.898, 10.105, 21.419], [0.615, 4.764, 25.737], [1.762, 3.016, 25.31], [6.107, 2.93, 20.489], [8.26, 3.015, 23.724], [6.968, 1.017, 21.631], [6.493, 4.527, 18.369], [9.673, 8.264, 24.206], [7.012, 3.016, 25.311], [6.735, 6.648, 19.904], [2.959, 2.965, 21.648], [0.617, 8.264, 25.731], [4.424, 8.268, 24.206], [5.539, 10.017, 23.921], [0.977, 3.219, 18.99], [5.504, 4.84, 20.104], [1.077, 7.569, 18.415], [0.617, 1.266, 25.733], [8.259, 6.519, 23.724], [9.446, 1.227, 22.051], [3.283, 10.422, 15.731], [5.547, 8.248, 20.465], [3.058, 4.769, 25.682], [7.99, 6.487, 21.67], [0.288, 6.512, 23.921], [4.713, 1.96, 18.329], [4.437, 9.945, 20.064], [9.671, 4.775, 18.333], [8.223, 9.93, 21.611], [1.693, 1.187, 21.668], [0.29, 3.016, 23.92], [3.008, 10.015, 23.723], [9.966, 1.241, 18.272], [9.674, 4.764, 24.207], [1.054, 3.528, 21.38], [6.797, 4.845, 21.755], [0.184, 1.452, 20.308], [4.154, 8.309, 22.071], [8.309, 1.269, 25.682], [1.76, 10.014, 25.308], [10.478, 7.959, 20.031], [1.716, 8.442, 21.198], [2.176, 1.791, 17.178], [9.674, 1.266, 24.206], [5.866, 1.266, 25.736], [7.01, 6.517, 25.309], [7.794, 2.929, 21.675], [3.059, 8.266, 25.681], [2.873, 6.666, 21.586], [3.058, 1.268, 25.675], [6.871, 8.257, 21.965], [8.306, 4.767, 25.679], [4.424, 4.767, 24.207], [9.354, 4.77, 22.05], [8.309, 8.267, 25.682], [8.258, 10.018, 23.725], [5.769, 1.021, 19.86], [5.538, 3.016, 23.922], [3.009, 6.516, 23.724], [5.867, 8.269, 25.733], [3.809, 2.508, 14.196], [0.286, 10.015, 23.92], [4.22, 6.631, 20.114], [4.426, 1.266, 24.205], [7.012, 10.016, 25.311], [5.538, 6.518, 23.919], [3.223, 0.715, 14.115], [9.943, 8.706, 13.51], [2.379, 7.227, 17.164], [6.383, 0.019, 10.834], [9.754, 10.0, 20.147], [10.036, 3.092, 17.414], [1.365, 0.842, 14.069], [9.144, 2.962, 20.196], [7.04, 9.65, 19.82], [8.181, 7.886, 13.096], [7.832, 4.812, 14.382], [9.248, 6.296, 20.09], [2.44, 9.272, 13.221], [6.279, 1.087, 15.624], [8.247, 5.488, 16.149], [0.344, 4.61, 14.046], [2.74, 5.429, 17.57], [4.389, 3.621, 16.419], [4.22, 9.032, 11.254], [10.422, 4.604, 20.264], [8.924, 8.122, 18.438], [8.331, 2.86, 16.857], [3.311, 8.788, 17.693], [6.76, 6.92, 14.38], [9.069, 3.519, 14.182], [9.451, 8.147, 21.987], [3.633, 3.766, 19.86], [4.174, 7.006, 15.331], [8.576, 10.138, 18.143], [0.497, 3.656, 15.943], [8.171, 9.918, 16.24], [6.336, 3.626, 15.083], [7.121, 1.137, 18.365], [3.042, 3.413, 17.961], [7.866, 6.182, 17.981], [1.854, 0.138, 19.427], [2.193, 10.464, 17.541], [1.488, 7.74, 15.62], [0.834, 9.384, 14.602]]}, "structure_after_r2SCAN": {"cell_angstrom": [10.5, 10.5, 31.0], "elements": "Si O Si O Si O Si Si O O O Si O Si O O O Si O O O O Si O Si O O O O Si O O O O O O Si Si Si Si Si O O O O O Si O O O O O O O O O Si O O O Si Si O O O Si O Si O O Si Si O O Hf Hf O O Hf O Hf O O O O Hf Hf O Hf O Hf O O Hf O O O O O Hf O Hf O O O O Hf O O O O Hf O O Hf O O Hf Hf O O Hf O Hf Hf O Hf O O O Hf O O O Hf O O O O O O Hf Hf O Nb O Nb O O Nb O O O Zr Nb O O O O Zr O O O Nb O O O O O O O O Zr O O O O Zr Zr O Nb O Zr", "tags": "010100001111110111111101100110010010111010000111100000100001010011010010121221122121122112221112211121211111221211112211122212121221221222121222111111111111111111111111111111111111111", "positions_angstrom": [[3.743, 9.258, 7.361], [4.51, 4.806, 13.736], [0.996, 9.025, 6.52], [4.007, 1.027, 10.643], [5.669, 6.847, 7.527], [3.729, 0.395, 7.575], [1.188, 6.043, 6.2], [9.689, 3.949, 5.969], [4.776, 0.138, 12.958], [2.108, 5.348, 14.533], [5.691, 8.896, 15.51], [7.526, 0.941, 10.204], [1.786, 8.074, 10.756], [1.096, 3.479, 10.772], [6.398, 7.084, 8.952], [4.084, 1.03, 21.738], [0.606, 9.772, 16.511], [5.747, 7.295, 15.526], [0.339, 4.678, 9.999], [8.986, 0.242, 10.406], [6.23, 6.836, 16.99], [1.122, 3.85, 12.337], [3.985, 4.706, 6.322], [7.298, 9.448, 13.586], [4.91, 10.375, 11.374], [5.349, 4.508, 5.396], [6.988, 3.467, 7.229], [7.452, 2.353, 10.998], [1.21, 10.468, 9.98], [10.188, 5.199, 8.634], [9.614, 4.097, 7.596], [7.087, 4.813, 10.022], [8.946, 6.193, 8.919], [3.477, 3.138, 6.56], [3.305, 6.802, 12.59], [4.702, 2.614, 8.642], [4.711, 3.514, 14.654], [2.95, 8.221, 11.903], [4.075, 2.58, 10.149], [4.295, 1.884, 7.257], [6.66, 3.762, 11.159], [2.595, 9.152, 6.212], [4.532, 5.652, 7.572], [8.241, 4.316, 5.263], [0.747, 9.041, 8.13], [2.59, 3.217, 10.189], [3.461, 5.994, 13.979], [7.829, 7.171, 11.162], [9.324, 5.881, 13.633], [8.18, 1.117, 6.225], [0.695, 7.567, 5.853], [9.844, 1.242, 8.235], [0.072, 10.287, 6.031], [0.232, 5.026, 5.383], [0.174, 2.193, 10.552], [2.716, 5.594, 5.796], [6.854, 4.629, 6.078], [5.634, 1.477, 6.445], [7.288, 1.22, 8.636], [7.007, 4.478, 12.554], [9.772, 1.103, 6.583], [6.842, 9.961, 15.063], [5.046, 8.304, 7.024], [3.22, 8.6, 8.754], [5.069, 3.435, 11.086], [7.579, 6.341, 9.793], [6.85, 6.189, 6.588], [1.753, 9.021, 9.417], [0.929, 5.877, 7.811], [10.278, 2.436, 5.785], [10.348, 0.853, 9.742], [7.044, 1.832, 7.14], [1.094, 5.788, 20.395], [2.891, 2.731, 23.503], [6.261, 2.345, 16.871], [1.643, 6.223, 25.09], [5.746, 4.478, 25.513], [3.835, 4.538, 21.886], [2.802, 9.829, 21.185], [0.496, 4.474, 25.516], [1.643, 2.725, 25.089], [5.985, 2.642, 20.309], [8.141, 2.725, 23.504], [6.868, 0.72, 21.405], [6.452, 4.223, 18.192], [9.554, 7.973, 23.985], [6.893, 2.726, 25.09], [6.648, 6.361, 19.72], [2.879, 2.691, 21.428], [0.498, 7.974, 25.51], [4.305, 7.977, 23.985], [5.42, 9.727, 23.7], [0.885, 2.928, 18.863], [5.426, 4.557, 19.898], [0.963, 7.297, 18.143], [0.498, 0.976, 25.512], [8.14, 6.228, 23.503], [9.34, 0.934, 21.843], [3.305, 10.264, 15.642], [5.45, 7.972, 20.231], [2.939, 4.479, 25.462], [7.891, 6.218, 21.456], [0.169, 6.222, 23.7], [4.639, 1.713, 18.118], [4.346, 9.671, 19.841], [9.627, 4.486, 18.171], [8.12, 9.637, 21.386], [1.603, 0.926, 21.444], [0.171, 2.726, 23.699], [2.889, 9.725, 23.502], [9.882, 0.972, 18.094], [9.556, 4.474, 23.986], [0.997, 3.307, 21.235], [6.716, 4.558, 21.543], [0.084, 1.16, 20.113], [4.056, 8.026, 21.846], [8.19, 0.979, 25.461], [1.642, 9.724, 25.087], [10.423, 7.673, 19.792], [1.633, 8.161, 20.983], [2.075, 1.55, 17.053], [9.556, 0.976, 23.986], [5.747, 0.976, 25.515], [6.891, 6.226, 25.088], [7.683, 2.636, 21.462], [2.94, 7.976, 25.46], [2.786, 6.384, 21.357], [2.939, 0.977, 25.455], [6.762, 7.984, 21.744], [8.187, 4.477, 25.458], [4.305, 4.477, 23.986], [9.263, 4.505, 21.842], [8.19, 7.976, 25.462], [8.139, 9.727, 23.504], [5.673, 0.747, 19.631], [5.419, 2.726, 23.701], [2.89, 6.226, 23.503], [5.748, 7.978, 25.512], [3.793, 2.363, 14.013], [0.167, 9.725, 23.7], [4.14, 6.345, 19.907], [4.307, 0.976, 23.984], [6.893, 9.726, 25.091], [5.419, 6.228, 23.698], [3.212, 0.559, 14.017], [9.902, 8.605, 13.298], [2.289, 6.974, 16.89], [6.402, -0.085, 10.771], [9.664, 9.717, 19.939], [10.005, 2.816, 17.243], [1.361, 0.722, 13.97], [9.051, 2.684, 20.01], [6.95, 9.365, 19.587], [8.151, 7.718, 13.032], [7.846, 4.623, 14.276], [9.154, 6.028, 19.874], [2.454, 9.18, 13.126], [6.237, 0.91, 15.449], [8.248, 5.295, 16.037], [0.356, 4.49, 14.0], [2.686, 5.212, 17.422], [4.355, 3.436, 16.244], [4.246, 8.899, 11.2], [10.34, 4.326, 20.098], [8.851, 7.864, 18.232], [8.312, 2.627, 16.646], [3.232, 8.471, 17.5], [6.741, 6.736, 14.325], [9.112, 3.36, 14.042], [9.346, 7.86, 21.77], [3.542, 3.504, 19.646], [4.151, 6.836, 15.243], [8.494, 9.889, 17.954], [0.54, 3.449, 15.847], [8.155, 9.73, 16.037], [6.326, 3.441, 14.925], [7.062, 0.908, 18.18], [2.963, 3.197, 17.743], [7.847, 5.944, 17.855], [1.773, -0.176, 19.242], [2.15, 10.21, 17.356], [1.416, 7.592, 15.35], [0.766, 9.266, 14.429]]}, "run_times": ["melt and quench of 2 cells with the learned potential PET-MAD, 64 runs (183 atoms): 2,606 to 5,944 s each on 4 vCPUs (AMD EPYC, Intel Xeon).", "r²SCAN relaxation, 127 runs (183 atoms): 111 to 763 s each on 16 vCPUs (AMD EPYC, Intel Xeon).", "HSE06 single point, 4 runs (183 atoms): 611 to 882 s each on 16 vCPUs (AMD EPYC, Intel Xeon)."]}